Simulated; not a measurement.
{"formula": "FeSb3(PO4)6", "space_group": "R3", "property": "magnetic ordering temperature, exchange couplings and magnons", "method": {"name": "r²SCAN+U (U = 2.5 eV on Fe) fit to collinear orders' energies, with a classical Monte Carlo", "program": "The DFT code and UppASD 6.0.2", "known_error": "On oxides and fluorides with a U it was mostly too low, and came within a quarter of the measured ordering temperature for 7 of 9 in our first test but only 1 of 11 in a second, where it gave 0.1 to 2 times the measured one, and it was far too high for a ferromagnetic iodide."}, "notes": ["These values belong to the calculated collinear order, which may well not be the real one, and another order would have others.", "The couplings are from the energies of collinear orders, with the relaxed crystal held. 6 runs were made, in cells of up to 68 atoms. The k-meshes have 12 to 16 points.", "The values leave out spin–orbit coupling.", "The remaining notes are on the crystal's structure and ground state.", "In our tests on oxides, the gap in r²SCAN with a U missed measured ones by 0.5 eV on average, and was about as often too wide as too narrow.", "r²SCAN+U can choose the wrong magnetic order, or give one to a crystal that really has none."], "caution": "Some of these results are doubtful; see the notes after them.", "structure": {"cell": {"a": 8.322, "c": 22.278}, "sites": [["Fe", "3a", 0, 0, 0.0038], ["Sb", "3a", 0, 0, 0.2145], ["Sb", "3a", 0, 0, 0.5002], ["Sb", "3a", 0, 0, 0.7094], ["P", "9b", 0.0027, 0.2859, 0.1059], ["P", "9b", -0.002, 0.7128, 0.6087], ["O", "9b", 0.0808, 0.2189, 0.7601], ["O", "9b", 0.0805, 0.2206, 0.0576], ["O", "9b", -0.007, 0.8014, 0.5484], ["O", "9b", -0.0236, 0.8061, 0.2691], ["O", "9b", 0.1445, 0.46, 0.8337], ["O", "9b", 0.1991, 0.7534, 0.3251], ["O", "9b", 0.1898, 0.7521, 0.6222], ["O", "9b", 0.1297, 0.4972, 0.1153]], "relaxed_in": "r²SCAN+U (U = 2.5 eV on Fe)", "starting_structure": "a calculated one from the Materials Project"}, "values": {"curie_temperature_K": null}, "ground_state": {"method": "r²SCAN+U", "program": "dft", "energy_above_hull_meV_per_atom": 0, "magnetic_order": "ferromagnetic", "kind_of_order_is_decided_in_this_method": false}, "notes_on_the_results": {"notes": ["The fit is too poor for any of the figures below to be given as a value. Such a misfit comes from couplings of more than two spins, from orbitals that are filled differently in different orders, or from longer couplings than could be fitted.", "They are fitted to E = −Σ J e·e over pairs of unit vectors, so a positive J favours parallel spins. There are 2 couplings, out to 8.8 Å, which take in those of longer bonds. The fit misses the energies by 0.00 meV per spin, where those energies span 0.01 meV per spin. The spins are Fe 5.0 μB, by the orders' net moments.", "No coupling reaches 0.01 meV, so its spins are as good as free, and there are no values.", "The remaining notes are on the crystal's structure and ground state.", "The crystal's relaxation moved far from the starting structure.", "The magnetic order is undecided, since the lowest states are too close to rank with confidence. The spins lie 8.3 Å or more apart and hardly couple, so they would be paramagnetic at all but the lowest temperatures."]}, "run_times": {"this_property": ["r²SCAN+U single point, 6 runs (68 atoms, spin-polarised): from 15 s (16 k-points) to 41 s (12 k-points) on 16 vCPUs (AMD EPYC), summing to 2.9 min."]}}